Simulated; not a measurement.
{"formula": "CuAlO2", "space_group": "R-3m", "property": "point defect", "of": {"defect": "interstitial O"}, "method": {"name": "HSE06 supercell at one k-point, with the atoms held where r²SCAN left them after a search in PBEsol, and corrected for its size", "program": "VASP 6.6.1, with our DFT code for the band gap and the permittivities, and pydefect 0.10.1 for the correction", "known_error": "This sort of defect wasn't checked systematically, but donors' levels deeper than 0.1 eV were 0.3 eV from measured ones on average, and anion vacancies' 0.5 eV."}, "notes": ["Charges from +2 to −2 were calculated, in a supercell of 80 atoms whose images lie 9.9 Å apart. There, at one mean-value k-point, away from Γ, VASP relaxed 16 defect structures with PBEsol, and then, with r²SCAN, the best at each charge that the defect held. A relaxation stops, often at its first step in the second functional, once it is predicted to gain under 4 meV more in the first or 8 meV in the second, and that gain is counted. One that runs out of steps may have up to 50 meV left. The size correction (after Kumagai and Oba) uses a static permittivity of 6.7 to 10.2 by axis.", "Each charge's spin was chosen in PBEsol, at a k-point that splits degenerate levels, so a higher one may be the true one. Only its likeliest places were calculated, so a lower one may have been missed. Only the nearest neighbours are listed, so longer bonds may be left out.", "The remaining notes are on the crystal's structure and ground state.", "r²SCAN puts Cu's and Ag's filled d levels too high, so such a compound's gap is typically 0.8 to 1.5 eV too narrow, and can close."], "caution": "Some of these results are doubtful; see the notes after them.", "values": {"host_band_gap_eV": 3.48, "stable_charges": [1, 0, -1, -2], "transition_levels": [{"charges": "+1/0", "above_valence_band_eV": 0.84, "below_conduction_band_eV": 2.64}, {"charges": "0/-1", "above_valence_band_eV": 1.91, "below_conduction_band_eV": 1.58}, {"charges": "-1/-2", "above_valence_band_eV": 2.41, "below_conduction_band_eV": 1.08}]}, "structure": {"cell": {"a": 2.845, "c": 16.943}, "sites": [["Cu", "3a", 0, 0, 0], ["Al", "3b", 0, 0, 0.5], ["O", "6c", 0, 0, 0.1098]], "relaxed_in": "r²SCAN", "starting_structure": "a calculated one from the Materials Project"}, "ground_state": {"method": "r²SCAN", "program": "our DFT code", "energy_above_hull_meV_per_atom": 0, "magnetic_order": "none"}, "notes_on_the_results": {"notes": ["VASP then ran HSE06 on five of the defect's structures and on the perfect cell, with the atoms held. Those are the states that were stable in r²SCAN or might become so, and the hybrid hasn't tested any other charge. The valence-band top is the perfect cell's highest level, moved by r²SCAN's step from its k-point to the true top, and the gap of 3.5 eV is HSE06's by our DFT code.", "As the Fermi level rises through the gap, the defect's charge goes from +1 to 0, then −1, then −2. (+1/0) lies 0.84 eV above the valence-band top and 2.64 eV below the conduction-band bottom. (0/−1) lies 1.91 eV above the valence-band top and 1.58 eV below the conduction-band bottom. (−1/−2) lies 2.41 eV above the valence-band top and 1.08 eV below the conduction-band bottom.", "Counting from the valence-band top, the study from r²SCAN's energies, in the same gap, has (+1/0) at 0.87 eV; (0/−1) at 2.08 eV; (−1/−2) at 2.62 eV.", "At a charge of −2, it has 1 Al at 1.86 Å and 3 Cu at 1.93 Å. At a charge of −1, with one unpaired electron and 81% of the atoms' spin on two Cu and one O, it has 3 Cu at 1.87 to 2.00 Å and 1 Al at 2.00 Å. At a charge of 0, with two unpaired electrons and 80% of the atoms' spin on one O and three Cu, it has 3 Cu at 1.86 Å. At a charge of +1, with one unpaired electron and 67% of the atoms' spin on three Cu, it has 3 Cu at 1.82 to 1.85 Å.", "HSE06 often makes so wide a gap too narrow, by a few tenths of an eV or, in the widest, by over 2 eV, so levels may lie further from one edge or both than is given, and one just inside the true gap may be missed."]}, "run_times": {"this_property": ["Our DFT code, r²SCAN single point (4 atoms, 256 k-points): 4 s on 4 vCPUs (Intel Xeon).", "Our DFT code, HSE06 single point with band energies (4 atoms, 256 k-points, bands at 5 k-points): 23 s on 16 vCPUs (AMD EPYC).", "Our DFT code, r²SCAN single point with band energies (4 atoms, 500 k-points, bands at 4 k-points): 5 s on 4 vCPUs (AMD EPYC).", "Our DFT code, r²SCAN DFPT Γ-point phonons, permittivity and Born charges with their ground state (4 atoms, 400 k-points, further k-points of its own for the field's response): 13 s on 4 vCPUs (AMD EPYC).", "pydefect, finite-size charge corrections, 25 runs: 2 to 4 s each on 4 vCPUs, summing to 56 s.", "Its runs, timed or not, include those on the perfect crystal, and the semilocal search for the defect's structures."]}}